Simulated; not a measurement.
{"formula": "Sr2ZnAsN", "space_group": "P2_1/m", "property": "electronic permittivity and Born charges", "method": {"name": "HSE06 perturbation theory, with the ions held, on the structure from r²SCAN", "program": "dft", "known_error": "In our tests of HSE06 on 19 crystals without moments, the electronic permittivity was typically 2% from the measured one, and at worst 35% too low."}, "notes": ["The indices and the reflectance, at normal incidence, hold well below the gap and above the vibrations, and the polarisability is by Clausius and Mossotti's relation. A single permittivity is a mean over directions, and the single index and the reflectance follow from the mean electronic permittivity. The principal indices are listed lowest first, and the birefringence is their spread.", "Tensors have x along a and y in the plane of a and b, and a Born tensor is that of the atom at its site's listed position, with a row for each direction of the field. An element's sites are numbered in the structure's order.", "The structure's stability wasn't tested in HSE06."], "caution": "Some of these results are doubtful; see the notes after them.", "values": {"electronic_permittivity": 7.13, "refractive_index": 2.67, "principal_refractive_indices": [2.471, 2.629, 2.895], "birefringence": 0.424, "reflectance_below_the_gap": 0.207, "electronic_polarisability_Å3_per_formula_unit": 18.1, "electronic_permittivity_tensor": [[6.8, 0, 0.28], [0, 8.38, 0], [0.28, 0, 6.22]], "born_charges_e": [{"site": "Sr1", "mean": 2.38, "tensor": [[2.39, 0, -0.03], [0, 2.33, 0], [-0.1, 0, 2.43]]}, {"site": "Sr2", "mean": 2.46, "tensor": [[2.55, 0, 0.18], [0, 2.23, 0], [0.17, 0, 2.61]]}, {"site": "Zn", "mean": 1.38, "tensor": [[1.47, 0, 0.49], [0, 2.39, 0], [0.48, 0, 0.28]]}, {"site": "As", "mean": -2.81, "tensor": [[-2.49, 0, -0.07], [0, -3.64, 0], [-0.04, 0, -2.29]]}, {"site": "N", "mean": -3.41, "tensor": [[-3.91, 0, -0.57], [0, -3.3, 0], [-0.5, 0, -3.03]]}]}, "structure": {"cell": {"a": 6.885, "b": 4.024, "c": 8.589, "beta": 108.11}, "sites": [["Sr", "2e", 0.1851, 0.25, 0.3767], ["Sr", "2e", 0.2015, 0.25, 0.9665], ["Zn", "2e", 0.5355, 0.25, 0.751], ["As", "2e", 0.6789, 0.25, 0.3008], ["N", "2e", 0.8265, 0.25, 0.8278]], "relaxed_in": "r²SCAN", "starting_structure": "a calculated one from the Alexandria database"}, "ground_state": {"method": "r²SCAN", "program": "dft", "energy_above_hull_meV_per_atom": 0, "magnetic_order": "none"}, "notes_on_the_results": {"notes": ["Those differ slightly, which adds to the error of any difference between the runs, and can by itself fail a check.", "The field's first k-mesh was too coarse, so HSE06's response is from a finer one.", "Where the gap without exact exchange is narrow or closed, as it is here, HSE06's electronic permittivity can be far off.", "The remaining notes are on the crystal's structure and ground state.", "At its size, the gap in r²SCAN is typically 20 to 40% too narrow, by our tests, and can be under half the real one."]}, "run_times": {"this_property": ["HSE06 single point (10 atoms, 36 k-points): 14 s on 16 vCPUs (AMD EPYC).", "HSE06 DFPT permittivity and Born charges with their ground state (10 atoms, 36 k-points): 15 min on 16 vCPUs (Intel Xeon).", "r²SCAN DFPT permittivity and Born charges with their ground state (10 atoms, 36 k-points): 84 s on 16 vCPUs (Intel Xeon).", "r²SCAN DFPT permittivity and Born charges with their ground state (10 atoms, 96 k-points, 624-point k-mesh for the density and further k-points of its own for the field's response): 2.4 min on 16 vCPUs (AMD EPYC).", "HSE06 DFPT permittivity and Born charges with their ground state (10 atoms, 144 k-points, further k-points of its own for the field's response): 14 min on 32 vCPUs (Intel Xeon).", "Together these used 13 vCPU-hours."]}}